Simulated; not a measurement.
{"formula": "Ca5Au2", "space_group": "C2/c", "property": "electric field gradients and quadrupole couplings", "method": {"name": "r²SCAN", "program": "dft", "known_error": "These runs use's own PAW data, which differ from the ground state's."}, "notes": ["The gradients are for atoms at rest. Vzz is the tensor's principal value of largest size. A coupling is the size of eQVzz/h, for the isotope's tabulated quadrupole moment Q (Stone, IAEA, INDC(NDS)-0833, 2021). A site's number counts its element's sites in the structure's order.", "Spin–orbit coupling is left out, which can move the gradients at and beside Au. In our tests it moved some heavy elements' by next to nothing, and Bi's in Bi₂Se₃ by over half."], "caution": "Some of these results are doubtful; see the notes after them.", "values": {"sites": {"Ca1": {"Vzz_1e21_V_per_m2": -0.93, "asymmetry": 0.54, "isotope": "43Ca", "quadrupole_coupling_size_MHz": 0.913, "highest_NQR_line_MHz": 0.19}, "Ca2": {"Vzz_1e21_V_per_m2": -2.3, "asymmetry": 0.39, "isotope": "43Ca", "quadrupole_coupling_size_MHz": 2.27, "highest_NQR_line_MHz": 0.478}, "Ca3": {"Vzz_1e21_V_per_m2": 2.11, "asymmetry": 0.82, "isotope": "43Ca", "quadrupole_coupling_size_MHz": 2.08, "highest_NQR_line_MHz": 0.414}, "Au": {"Vzz_1e21_V_per_m2": 9.85, "asymmetry": 0.56, "Vzz_axis": "at 16° to its shortest bond (to Ca)", "isotope": "197Au", "quadrupole_coupling_size_MHz": 130, "highest_NQR_line_MHz": 68.5}}}, "structure": {"cell": {"a": 16.781, "b": 6.917, "c": 7.717, "beta": 97.73}, "sites": [["Ca", "4e", 0, 0.0744, 0.25], ["Ca", "8f", 0.0911, 0.3945, 0.921], ["Ca", "8f", 0.2178, 0.0799, 0.3162], ["Au", "8f", 0.1107, 0.2087, 0.5817]], "relaxed_in": "r²SCAN", "starting_structure": "a measured one from the Crystallography Open Database"}, "ground_state": {"method": "r²SCAN", "program": "dft", "energy_above_hull_meV_per_atom": 0, "magnetic_order": "none"}, "notes_on_the_results": {"notes": ["By Löwdin's projections in the DFT code, Au's d orbitals hold 9.68 electrons, and dxy + dx²−y² − (dxz + dyz)/2 − dz² is +0.01, with z along the axis of Vzz. These counts move charge from anions to cations, so they compare only between sites with like neighbours, and to about 0.03 electron. A positive imbalance makes Vzz more positive, but uneven p orbitals, which aren't counted, often outweigh it.", "The gradient at Au is less sure than the known error says. Those of linear gold(I) were 11 to 38% too small, and those of square-planar gold(III) up to 1.9 mm/s off, most of all where the measured one is near zero.", "At Ca1, Ca2 and Ca3, a coarser mesh of k-points may change the gradient by up to a quarter, or by 0.04 × 10²¹ V/m² where it is small.", "Where the asymmetry is near 1, Vzz's sign and axis say little."]}, "run_times": {"this_property": ["r²SCAN single point with electric field gradients (14 atoms, 480 k-points): 61 s on 16 vCPUs (Intel Xeon).", "r²SCAN single point with electric field gradients on a coarser k-mesh as a check (14 atoms, 216 k-points): 82 s on 4 vCPUs (Intel Xeon).", "r²SCAN single point (14 atoms, 216 k-points): 25 s on 16 vCPUs (AMD EPYC).", "Together these used 28 vCPU-minutes."]}}